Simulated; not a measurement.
{"formula": "PbAs2O6", "space_group": "P-31m", "property": "large polarons", "method": {"name": "r²SCAN, by Fröhlich's model and Feynman's solution of it, from the band masses, the Born charges and the vibrations at Γ", "program": "dft", "known_error": "In our tests on six simple semiconductors and halides, the electrons' coupling lay within 20% of the value that follows from measurements in five (listed by Devreese, arXiv:cond-mat/0004497) and was half of it in CuCl (whose measured phonon we took from memory), and holes, edges of d or f bands and compounds of Pb, Bi or Po weren't tested."}, "notes": ["Spin–orbit coupling is left out. Where an edge is made of the levels of Pb or As, other than s levels, it can change that carrier's mass severalfold, and the other values change with the mass.", "Masses are in electron masses, at the polar phonons' energy from each band edge, and α is the Fröhlich coupling. The model leaves out short-range forces, which can trap a carrier whatever its α.", "Here k is in the reciprocal vectors of the cell that is given.", "The remaining notes are on the crystal's structure and ground state.", "The gap in r²SCAN is typically 20 to 30% too narrow, by our tests.", "With spin–orbit coupling a gap in r²SCAN is usually too narrow, so it needn't be nearer the real one than the gap without."], "values": {"electron_frohlich_coupling": 2.08, "electron_polaron_binding_meV": 103, "electron_polaron_mass_m_e": 0.56, "hole_frohlich_coupling": 2.72, "hole_polaron_binding_meV": 138, "hole_polaron_mass_m_e": 1.2, "mean_longitudinal_polar_phonon_meV": 48}, "structure": {"cell": {"a": 4.889, "c": 5.528}, "sites": [["Pb", "1a", 0, 0, 0], ["As", "2d", "1/3", "2/3", 0.5], ["O", "6k", 0.3841, 0, 0.3127]], "relaxed_in": "r²SCAN", "starting_structure": "a calculated one from the Materials Project"}, "ground_state": {"method": "r²SCAN", "program": "dft", "energy_above_hull_meV_per_atom": 0, "magnetic_order": "none"}, "notes_on_the_results": {"notes": ["ε∞ is 4.12 and ε₀ is 18.5, and 1/ε∞ − 1/ε₀, as a mean over directions, is 0.187. The longitudinal polar modes that screen most lie between 14 and 92 meV. One mean stands for them only roughly.", "Electrons, at A: the conductivity mass is 0.37, and α uses ⟨√m⟩² = 0.37. Summed over the polar modes, α is 2.08, and with a mean phonon of 48 meV the length √(ħ/2mω) is 14.5 Å. The polaron is bound by 103 meV, and its mass is 0.56.", "Holes, at a point near k = (0.33, 0.33, 0.19): the conductivity mass is 0.62, and α uses ⟨√m⟩² = 0.66. Summed over the polar modes, α is 2.72, and with a mean phonon of 49 meV the length √(ħ/2mω) is 10.8 Å. The polaron is bound by 138 meV, and its mass is 1.2. With the band's anisotropy, the coupling is taken to add to the polaron's mass as α = 3.03 would in a round band."]}, "run_times": {"this_property": ["r²SCAN DFPT Γ-point phonons, permittivity and Born charges with their ground state (9 atoms, 81 k-points, further k-points of its own for the field's response): 8 s on 16 vCPUs (AMD EPYC).", "r²SCAN single point with band energies, 3 runs (9 atoms, 81 k-points): from 8 s (bands at 1 k-point) to 10 s (bands at 71 k-points) on 4 vCPUs (Intel Xeon), summing to 27 s.", "Together these used 3.9 vCPU-minutes."]}}